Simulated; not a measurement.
{"material": "amorphous Si₇₅Na₁₄Ti₁₁ oxide", "family": "silicate glasses and oxynitrides", "design": {"base": "Si", "second": "Ti", "second_percent": 11, "third": "Na", "third_percent": 14, "fourth": null, "fourth_percent": 0, "nitrogen": 0}, "nominal_atomic_percent": {"Na": 5.02, "O": 64.16, "Si": 26.88, "Ti": 3.94}, "method": "One cell of this glass, which learned potentials quenched from the melt and DFT then relaxed. One cell's values scatter about the glass's. Springs kept the hot anions from pairing. So fast a quench leaves more disorder than a real glass has, and the composition may really crystallise or unmix. VASP then calculated the cells in r²SCAN+rVV10 at one k-point, without spin. A cell counts as relaxed if no force is over 0.15 eV/Å. A learned potential proposes how the ions follow a strain or a field, and directions in which it slides are pinned. That can leave one cell's modulus a fifth too high. The moduli are Voigt's averages, an upper bound. Neighbours are counted within 1.32 times the cation's usual distance to its three nearest anions, and their means are over the cations. The mean bond length averages each kind of bond's median. The formation energy is from the elements' crystals and molecules, whose runs had their own cutoff and k-meshes, with no correction. The electrons' responses are plain r²SCAN's. The spectrum is of independent electrons on a finer mesh, with the empty bands raised by HSE06's shift. Tauc's line is fitted where α is 30,000 to 100,000 per cm, and no gap is given where it ends well below the cells' lowest transitions. The index is at 633 nm, from ε∞ in a finite field, with that spectrum's dispersion.", "check_against_measurements": {"summary": "Against measurements on dense films and bulk glasses of oxides and oxynitrides, this method's mean error, and its root-mean-square error in a change, were: density 1% low and 5% (45 cases); Young's modulus 18% low and 21% (29 cases); index 1% high and 3% (34 cases); dielectric constant κ 3% low and 37% (76 cases); Tauc gap 13% low and 23% (31 cases, and 1 with no value). Over amorphous materials of all sorts, they were 1% high and 2% for 50 bond lengths, and 1% high and 13% for 53 coordination numbers. No formation energy or thermal conductivity was compared.", "properties": {"density": {"bar": "met", "least_change_taken_as_resolved": "12%"}, "Young's modulus": {"bar": "missed, with an error in a change of 21% (23% among films), against a bar of 11% and 64% for predicting no change", "least_change_taken_as_resolved": "26%"}, "refractive index": {"bar": "missed, with an error in a change of 4.1% among films, against a bar of 3.5% and 19% for predicting no change", "least_change_taken_as_resolved": "7%"}, "dielectric constant κ": {"bar": "missed, with an error in a change of 37% (45% among films), against a bar of 15% and 90% for predicting no change", "least_change_taken_as_resolved": "57%"}, "Tauc gap": {"bar": "missed, with an error in a change of 23%, against a bar of 9% and 39% for predicting no change", "least_change_taken_as_resolved": "26%"}, "mean bond length": {"bar": "missed, with an error in a change of 2.7% among films, against a bar of 2% and 22% for predicting no change", "least_change_taken_as_resolved": "4%"}, "mean coordination number": {"bar": "missed, with an error in a change of 13% (15% among films), against a bar of 10% and 69% for predicting no change", "least_change_taken_as_resolved": "17%"}}}, "atoms_in_the_cell": {"Na": 6, "O": 65, "Si": 27, "Ti": 4}, "density_g_per_cm3": 2.397, "youngs_modulus_gpa": 57.806, "mean_coordination": 4.405, "mean_bond_length_angstrom": 1.855, "formation_energy_ev_per_atom": -2.943, "static_dielectric_constant": 5.308, "refractive_index": 1.543, "tauc_gap_ev": 5.209, "bulk_modulus_gpa": 32.289, "shear_modulus_gpa": 24.053, "electronic_dielectric_constant": 2.34, "hse06_gap_between_levels_at_gamma_ev": 4.351, "failures": [], "structure_from_the_learned_potential": {"cubic_cell_side_angstrom": 11.424, "positions_angstrom": {"Na": [[9.403, 2.384, 1.184], [9.283, 9.045, 0.564], [9.352, 0.858, 9.945], [8.982, 7.488, 3.942], [2.136, 7.48, 3.073], [3.313, 0.666, 10.444]], "O": [[9.729, 4.644, 0.937], [8.18, 8.366, 8.319], [3.636, 7.39, 9.677], [4.847, 10.227, 0.519], [9.467, 4.767, 5.59], [0.777, 2.641, 2.014], [10.697, 10.826, 5.282], [7.431, 2.397, 8.987], [7.876, 0.324, 3.712], [4.222, 4.806, 8.199], [0.428, 8.816, 7.19], [11.033, 1.527, 11.308], [1.718, 10.902, 7.814], [0.107, 3.366, 6.55], [10.456, 11.099, 7.825], [0.5, 10.827, 3.106], [2.586, 1.785, 8.346], [1.824, 0.508, 1.018], [2.856, 3.537, 6.532], [4.625, 6.005, 5.956], [2.115, 2.734, 11.245], [2.607, 9.631, 2.016], [7.744, 1.119, 0.347], [0.566, 7.434, 11.334], [5.782, 6.783, 8.196], [0.225, 9.808, 0.784], [6.935, 9.172, 3.71], [0.676, 5.302, 2.337], [4.832, 2.57, 8.432], [9.749, 6.999, 1.591], [2.176, 7.24, 5.41], [0.398, 4.727, 10.915], [7.551, 10.199, 1.49], [5.565, 0.853, 10.299], [5.326, 5.909, 10.981], [3.831, 8.238, 7.213], [5.762, 10.241, 5.783], [3.869, 0.37, 6.478], [9.45, 9.714, 3.217], [8.468, 10.05, 6.398], [0.047, 5.946, 6.795], [2.453, 9.453, 10.909], [1.562, 1.378, 5.888], [7.995, 2.901, 4.305], [7.295, 7.736, 10.655], [6.74, 4.629, 7.172], [0.178, 9.567, 9.626], [2.847, 5.343, 11.312], [0.048, 8.44, 4.255], [10.38, 3.516, 3.478], [2.155, 4.073, 9.044], [6.189, 1.362, 5.434], [7.737, 10.259, 10.17], [9.62, 4.318, 8.093], [1.458, 3.673, 4.329], [4.613, 8.186, 4.685], [6.191, 0.398, 7.828], [7.04, 7.939, 5.925], [7.34, 5.9, 1.055], [8.48, 5.305, 3.267], [7.617, 5.172, 9.939], [5.631, 9.115, 9.067], [8.84, 1.137, 6.068], [9.665, 7.723, 6.094], [3.784, 7.652, 0.846]], "Si": [[5.978, 1.585, 8.936], [6.044, 8.877, 5.023], [3.595, 9.292, 0.703], [8.782, 5.696, 1.7], [4.675, 7.908, 8.55], [7.907, 10.281, 3.018], [3.866, 6.554, 11.051], [10.895, 9.927, 3.965], [0.956, 1.864, 0.601], [8.385, 8.449, 6.721], [10.555, 4.615, 6.807], [1.899, 4.217, 10.589], [2.439, 0.764, 7.125], [0.349, 10.132, 8.12], [0.503, 3.815, 3.041], [3.354, 3.361, 8.122], [7.708, 1.424, 4.9], [9.613, 11.174, 6.415], [6.891, 6.191, 10.953], [7.195, 8.895, 9.502], [9.067, 4.1, 4.201], [1.516, 3.013, 5.818], [5.465, 0.257, 6.403], [1.305, 10.593, 1.742], [0.89, 8.97, 10.956], [5.347, 5.472, 7.321], [3.729, 7.365, 5.823]], "Ti": [[11.257, 5.868, 0.765], [6.709, 11.245, 0.053], [0.265, 7.56, 5.979], [7.862, 4.111, 8.513]]}}, "structure_relaxed_by_dft": {"cubic_cell_side_angstrom": 11.38, "positions_angstrom": {"Na": [[9.473, 2.353, 1.11], [9.24, 9.031, 0.552], [9.33, 0.848, 9.81], [8.997, 7.508, 3.884], [2.147, 7.48, 3.024], [3.344, 0.646, 10.458]], "O": [[9.68, 4.613, 0.974], [8.167, 8.314, 8.283], [3.605, 7.4, 9.615], [4.835, 10.238, 0.483], [9.376, 4.752, 5.64], [0.55, 2.591, 1.919], [10.643, 10.824, 5.284], [7.44, 2.38, 8.899], [7.807, 0.338, 3.724], [4.232, 4.764, 8.204], [0.42, 8.79, 7.177], [11.058, 1.452, 11.093], [1.674, 10.855, 7.932], [0.093, 3.332, 6.474], [10.364, 11.037, 7.831], [0.55, 10.852, 3.146], [2.598, 1.77, 8.377], [1.853, 0.544, 1.029], [2.836, 3.49, 6.492], [4.586, 5.957, 5.945], [2.122, 2.78, 11.241], [2.637, 9.63, 2.032], [7.792, 1.153, 0.276], [0.596, 7.409, 11.376], [5.756, 6.764, 8.165], [0.238, 9.799, 0.843], [6.968, 9.105, 3.681], [0.674, 5.233, 2.35], [4.846, 2.519, 8.263], [9.699, 6.98, 1.594], [2.162, 7.218, 5.349], [0.352, 4.714, 10.855], [7.52, 10.221, 1.474], [5.566, 0.912, 10.249], [5.284, 5.888, 10.917], [3.827, 8.228, 7.14], [5.732, 10.174, 5.714], [3.836, 0.261, 6.549], [9.446, 9.744, 3.175], [8.416, 9.991, 6.348], [0.079, 5.914, 6.741], [2.431, 9.454, 10.879], [1.55, 1.3, 5.937], [7.9, 2.915, 4.323], [7.256, 7.72, 10.617], [6.745, 4.62, 7.144], [0.097, 9.483, 9.648], [2.795, 5.372, 11.253], [0.054, 8.44, 4.229], [10.315, 3.514, 3.55], [2.134, 4.064, 8.986], [6.099, 1.354, 5.437], [7.74, 10.237, 10.11], [9.65, 4.309, 8.125], [1.477, 3.475, 4.243], [4.613, 8.107, 4.607], [6.212, 0.333, 7.799], [7.005, 7.867, 5.899], [7.288, 5.88, 1.061], [8.433, 5.316, 3.291], [7.589, 5.154, 9.902], [5.619, 9.108, 9.004], [8.753, 1.143, 6.085], [9.641, 7.681, 6.048], [3.787, 7.656, 0.833]], "Si": [[5.987, 1.574, 8.85], [6.037, 8.806, 4.97], [3.597, 9.293, 0.697], [8.726, 5.677, 1.716], [4.654, 7.905, 8.489], [7.887, 10.271, 3.003], [3.837, 6.56, 10.987], [10.873, 9.94, 3.963], [0.951, 1.847, 0.53], [8.353, 8.39, 6.679], [10.528, 4.593, 6.793], [1.868, 4.232, 10.528], [2.421, 0.711, 7.188], [0.298, 10.07, 8.152], [0.458, 3.735, 3.021], [3.35, 3.333, 8.078], [7.623, 1.435, 4.91], [9.54, 11.136, 6.408], [6.851, 6.172, 10.912], [7.179, 8.873, 9.452], [8.985, 4.105, 4.236], [1.506, 2.928, 5.779], [5.43, 0.204, 6.396], [1.334, 10.595, 1.775], [0.875, 8.945, 10.967], [5.338, 5.441, 7.302], [3.715, 7.328, 5.767]], "Ti": [[11.207, 5.831, 0.787], [6.725, 11.255, 0.023], [0.269, 7.542, 5.945], [7.873, 4.104, 8.476]]}}, "run_times": ["melt and quench on the learned potential PET-MAD-S 1.6 (with VASP's single points, to correct its pressure), 6 runs (99 to 102 atoms): 6,719 to 8,616 s each on 4 vCPUs (AMD EPYC).", "r²SCAN+rVV10 relaxation in VASP, 6 runs (99 to 102 atoms): 888 to 2,332 s each on 16 vCPUs (AMD EPYC, Intel Xeon).", "r²SCAN response to a field in VASP, 4 runs (99 to 102 atoms): 1,654 to 2,892 s each on 16 vCPUs (AMD EPYC).", "r²SCAN response to a field in VASP (again, by damped steps, as the Born charges had missed their sum rule), 3 runs (99 to 102 atoms): 1,359 to 2,793 s each on 16 vCPUs (AMD EPYC, Intel Xeon).", "r²SCAN+rVV10 force constants in VASP, 4 runs (99 to 102 atoms): 1,002 to 2,039 s each on 16 vCPUs (AMD EPYC, Intel Xeon).", "r²SCAN+rVV10 elastic constants in VASP, 6 runs (99 to 102 atoms): 1,692 to 3,049 s each on 16 vCPUs (AMD EPYC, Intel Xeon).", "HSE06 levels in VASP, 4 runs (99 to 102 atoms): 157 to 236 s each on 16 vCPUs (AMD EPYC, Intel Xeon).", "r²SCAN optical spectrum in VASP, 4 runs (99 to 102 atoms): 558 to 905 s each on 16 vCPUs (AMD EPYC, Intel Xeon)."]}